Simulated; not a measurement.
{"formula": "ScAu", "space_group": "Pm-3m", "property": "dilute substitutional solute", "of": {"solute": "Si"}, "method": {"name": "r²SCAN supercell, relaxed in a fixed cell and corrected for its strain", "program": "dft", "known_error": "In pure non-magnetic metals, plain r²SCAN missed 22 measured heats of solution by 0.13 eV on average and up to 0.5, 32 changes of volume by 0.6 Å³ and up to 3.8, with transition metals' the worst, and 18 bindings with a vacancy by 0.07 eV and up to 0.2, and all three heats at saturation were 0.3 to 0.7 eV too high; no compound was checked."}, "notes": ["One atom of Si took the place of one of Au or Sc in a supercell of 54 atoms that repeats every 10.2 Å, and the atoms were relaxed in the fixed cell. Each of two unlike sites was calculated.", "The values leave out spin–orbit coupling."], "structure": {"cell": {"a": 3.384}, "sites": [["Sc", "1a", 0, 0, 0], ["Au", "1b", 0.5, 0.5, 0.5]], "relaxed_in": "r²SCAN", "starting_structure": "a measured one from the Crystallography Open Database"}, "values": {"replaces": "Au", "heat_of_solution_from_its_element_eV": -0.8, "chemical_potential_of_the_replaced_atom_for_that_heat_from_its_element_eV": -1.28, "heat_of_solution_at_saturation_eV": 0.51, "change_of_volume_Å3_per_solute_atom": -2.2, "strongest_binding_with_a_neighbouring_vacancy_that_is_not_rare_at_that_chemical_potential_eV": 0.18, "that_vacancy_is_of": "Au"}, "ground_state": {"method": "r²SCAN", "program": "dft", "energy_above_hull_meV_per_atom": 0, "magnetic_order": "none"}, "notes_on_the_results": {"notes": ["Its heat of solution on Au is −0.80 eV, counted from Si (space group Fd-3m), so dissolving it gives off heat. That is for the growth of the host that favours the solute most, with a chemical potential, counted from the element at 0 K, of −1.28 eV for Au, in equilibrium with solid Sc₂Au from the Materials Project. The heat would be 0.60 eV on Sc, in the growth that favours each. So those differences needn't be site preferences. The Si prefers the site of Au to that of Sc by 1.77 eV where the host is grown poorest in Au, and the site of Au to that of Sc by 1.04 eV where it is poorest in Sc. At saturation the heat on Au is 0.51 eV, with chemical potentials, counted from the elements at 0 K, of −0.94 eV for Si and −0.91 eV for Au, in equilibrium with solid ScSi from the Materials Project. The higher the heat at saturation, the less dissolves.", "With the Si on Au, relaxing moves the nearest atoms: 8 Sc by 0.02 Å inwards; 6 Au by 0.05 Å outwards. The Si stays on the site, and as nearest neighbours has 8 Sc at 2.91 Å and 6 Au at 3.43 Å. By the cell's stress and the host's bulk modulus, each atom of Si would shrink the crystal by 2.2 Å³, or 11% of a mean atom's volume. This state has no moments, and no run started with one on the solute.", "On Sc the Si would change the volume by −5.0 Å³, and has 8 Au at 3.12 Å and 6 Sc at 3.19 Å.", "Its binding energy with a vacancy of Au at 3.38 Å is 0.18 eV, so they attract. There the Si, which is on Au, moves 0.10 Å towards the empty site. With other neighbours it is 0.03 eV for Sc at 2.93 Å. Each is counted from the solute and the vacancy in cells of their own, with every cell corrected for its strain. A lone vacancy takes 0.74 eV on Au and 1.36 eV on Sc, in the growth for which the heat of solution is given. A kind that takes over 0.3 eV more than the cheapest is rare, and its binding doesn't count. In the cell that gives the binding of 0.18 eV, one Sc lies 7.4 Å away, about as far as the supercell reaches, yet its bond to one Au, which is 5.9 Å from the defect, goes from 2.95 to 3.07 Å. So the distortion may be that of the defect and its copies together, and a lone one's may differ.", "No site between the atoms was calculated. Each cell was relaxed again after the Si, or a lone vacancy's neighbour, had been pushed 0.3 Å off its place, so that no symmetry could hold it. That relaxation gained 0.05 eV for the lone Si on Sc, but a later run or check failed there, so the results above leave that out. A lower form may still have been missed. Zero-point motion and the entropy of vibrations are left out."]}, "run_times": {"this_property": ["Choice of a supercell: 4 s on 16 vCPUs (AMD EPYC).", "r²SCAN single point (2 atoms, 3,456 k-points): 4 s on 4 vCPUs (AMD EPYC).", "r²SCAN single point, 2 runs (2 atoms, 3,456 k-points): 5 s each on 4 vCPUs (AMD EPYC).", "r²SCAN single point, 16 runs: from 16 s (54 atoms, 3×3×3 k-mesh, spin-polarised) to 4.3 min (54 atoms, 128 k-points) on 16 vCPUs (AMD EPYC), summing to 22 min.", "r²SCAN relaxation in a fixed cell, 19 runs (3×3×3 k-mesh): from 13 s (54 atoms, 4 steps) to 4.2 min (54 atoms, 10 steps) on 16 vCPUs (AMD EPYC), summing to 21 min.", "Together these used 12 vCPU-hours.", "Its runs, timed or not, include those on the perfect crystal, but not any shared ones behind its elements' energies and its competing phases."]}}